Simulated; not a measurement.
{"formula": "Sr3Al2Ge4", "space_group": "C2/m", "property": "orbital make-up of the electronic states", "method": {"name": "r²SCAN, with Löwdin's projections of the states", "program": "our DFT code", "known_error": "In our tests on 61 crystals, our DFT code and VASP agreed within 0.05 eV on a centre and 1 point on a share nine times in ten, but another choice of orbitals often changes a share by 10 to 60% of itself, and typically moves a centre by 0.1 eV, or by 0.3 for an early metal's d and 0.7 for a metal's p."}, "notes": ["Our DFT code projects the states on free atoms' orbitals, made orthogonal by Löwdin's method, and our own script averages over energy, so counts and shares are approximate.", "A shell's centre is the mean energy of the middle 80% of its filled states, over all its element's atoms, and its marks are the means around their 10% and 90% points. Its count includes its share of the bonds, so a formally empty shell has one too.", "Energies are from the Fermi level, and states are counted down to −17 eV. A shell may have gaps between its marks, so its centre is a mean and needn't be a level. Weight in a distant band can pull a mark far out, and the centre too.", "Densities of states are of both spins, and are converged to about 5%, except beside narrow peaks and in dips. Those at the Fermi level are averaged over about 0.1 eV, so beside a steep edge they take in its tail.", "The rest of the states lies in shells that aren't named, such as most elements' outer s, or in no orbital, as between the atoms. Most metals' empty p shells aren't projected on, so their neighbours' counts and shares take in part of that weight.", "The empty d shell of Sr is projected on for the shares, and not for the counts.", "The d shell of Sr is wide enough to take in part of the neighbours' states, so its weight at the Fermi level can be too high.", "The remaining notes are on the crystal's structure and ground state.", "A crystal with this formula and space group has been made, but this one began from another, predicted structure, and needn't have the same arrangement of atoms."], "caution": "The crystal's structure or ground state is in some doubt; see the notes after the results.", "values": {"filled_shells": {"Al 3p": {"electrons_per_atom": 2.5, "centre_eV": -3.38, "lower_mark_eV": -9.3, "upper_mark_eV": -0.6}, "Ge 4s": {"electrons_per_atom": 1.4, "centre_eV": -9.21, "lower_mark_eV": -11.0, "upper_mark_eV": -4.2}, "Ge 4p": {"electrons_per_atom": 3.3, "centre_eV": -3.16, "lower_mark_eV": -6.7, "upper_mark_eV": -1.1}}, "states_at_the_fermi_level_per_eV_per_atom": 0.39, "mean_states_per_eV_per_atom_in_ranges_from_the_fermi_level": {"−1.5 to 0 eV": 0.29, "−0.3 to 0 eV": 0.36, "0 to 0.3 eV": 0.45, "0 to 1.5 eV": 0.48}, "shares_at_the_fermi_level_percent": {"Sr 4d": 36, "Ge 4p": 25, "Al 3p": 18, "Ge 4s": 12, "the rest": 9}, "states_at_the_fermi_level_per_eV_per_atom_of_its_element": {"Sr 4d": 0.42, "Al 3p": 0.32, "Ge 4s": 0.1, "Ge 4p": 0.22}}, "structure": {"cell": {"a": 12.047, "b": 4.321, "c": 8.817, "beta": 96.31}, "sites": [["Sr", "2a", 0, 0, 0], ["Sr", "4i", 0.3357, 0, 0.3298], ["Al", "4i", 0.3895, 0, 0.7252], ["Ge", "4i", 0.0644, 0, 0.3922], ["Ge", "4i", 0.2928, 0, 0.9584]], "relaxed_in": "r²SCAN", "starting_structure": "a calculated one from the Alexandria database"}, "ground_state": {"method": "r²SCAN", "program": "our DFT code", "energy_above_hull_meV_per_atom": 76, "magnetic_order": "none"}, "notes_on_the_results": {"notes": ["Within 1.5 eV of the Fermi level the density of states, per eV and atom and averaged over about 0.1 eV, is highest (0.52) at +1.20 eV. Within 1.5 eV of the Fermi level it is lowest (0.18) at −0.95 eV.", "The remaining notes are on the crystal's structure and ground state.", "Another structure of this formula, one from the Materials Project in space group C2/m too but with its atoms arranged differently, lies 76 meV per atom below the crystal."]}, "run_times": {"this_property": ["Our DFT code, r²SCAN single point with density of states, 2 runs (9 atoms, 324 k-points, 2,048-point k-mesh for the density of states): 44 to 50 s each on 16 vCPUs (AMD EPYC).", "Of these, the runs added for the analysis of the shells (methods run: r²SCAN) used 12 vCPU-minutes.", "Of these, the runs added for the analysis of the Fermi level (methods run: r²SCAN) used 13 vCPU-minutes.", "A calculation may also rest on runs that weren't added for it."]}}